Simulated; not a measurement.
{"formula": "Ca2ZnAsP", "space_group": "Cmc2_1", "property": "band gap", "method": {"name": "HSE06, without phonons or spin–orbit coupling, but for the values that name the coupling", "program": "dft", "known_error": "In our tests on 150 semiconductors to which it gave 1 to 4 eV, HSE06 missed the measured gap by 0.3 eV on average, and was up to about 1 eV too narrow in ionic ones."}, "notes": ["Coordinates of k are in the reciprocal axes of the conventional cell."], "structure": {"cell": {"a": 4.108, "b": 15.558, "c": 7.16}, "sites": [["Ca", "4a", 0, 0.0335, 0], ["Ca", "4a", 0, 0.2079, 0.3452], ["Zn", "4a", 0, 0.4044, 0.1561], ["As", "4a", 0, 0.4347, 0.7932], ["P", "4a", 0, 0.169, 0.7381]], "relaxed_in": "r²SCAN", "starting_structure": "a calculated one from the Open Quantum Materials Database"}, "values": {"band_gap_eV": 1.56, "gap_type": "indirect", "valence_top_at": "Γ", "conduction_bottom_at": "zone-boundary point k = (0, 1, 0)", "least_direct_gap_eV": 1.78, "least_direct_gap_at": "Γ", "band_gap_with_spin_orbit_eV": 1.54}, "ground_state": {"method": "r²SCAN", "program": "dft", "energy_above_hull_meV_per_atom": 0, "band_gap_eV": 1.2, "magnetic_order": "none"}, "notes_on_the_results": {"notes": ["The gap with spin–orbit coupling is HSE06's, less the 0.02 eV that the coupling takes from the gap in r²SCAN on this structure."]}, "run_times": {"this_property": ["HSE06 single point with band energies (10 atoms, 80 k-points, bands at 1 k-point): 36 s on 16 vCPUs (AMD EPYC).", "r²SCAN+SOC single point with band energies (10 atoms, 48 k-points, with a search for the band edges over many further k-points): 41 s on 16 vCPUs (AMD EPYC).", "Together these used 21 vCPU-minutes.", "Of these, the runs added for a study of the band edges with spin–orbit coupling (methods run: r²SCAN+SOC) used 11 vCPU-minutes.", "A calculation may also rest on runs that weren't added for it."]}}